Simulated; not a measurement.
{"formula": "AgInS2", "space_group": "Pna2_1", "property": "surface energy and band edges", "of": {"face": "(1 1 0)", "terminations": ["AgS, with AgS at 0.40 Å beneath it as cut", "AgS, with InS at 0.47 Å beneath it as cut"]}, "method": {"name": "r²SCAN on a slab", "program": "dft"}, "notes": ["The cut breaks 5.4 Ag–S (2.56 to 2.57 Å) and 2.7 In–S (2.48 Å) bonds per nm², for the two new faces together.", "The slab's two sides differ, so its energy and stress are their means, and any pair of numbers is in the order of the terminations.", "The slab is bare and stoichiometric. A learned potential (PET-OMat) chose its cut.", "The remaining notes are on the crystal's structure and ground state.", "r²SCAN puts Cu's and Ag's filled d levels too high, so such a compound's gap is typically 0.6 to 1.1 eV too narrow, and can close."], "caution": "Some of these results are doubtful; see the notes after them.", "structure": {"cell": {"a": 7.049, "b": 8.299, "c": 6.743}, "sites": [["Ag", "4a", 0.0883, 0.1239, 0], ["In", "4a", 0.077, 0.6258, -0.0043], ["S", "4a", 0.0718, 0.6217, 0.3641], ["S", "4a", 0.0892, 0.1286, 0.3787]], "relaxed_in": "r²SCAN", "starting_structure": "a measured one from the Crystallography Open Database", "slab": {"atoms": 48, "thickness_A": 16.1, "surface_cell": {"a": 6.74, "b": 10.89, "gamma": 90.0}}}, "values": {"mean_surface_energy_J_per_m2": null, "ionisation_energy_eV": null, "electron_affinity_eV": null}, "ground_state": {"method": "r²SCAN", "program": "dft", "energy_above_hull_meV_per_atom": 0, "magnetic_order": "none"}, "notes_on_the_results": {"notes": ["As cut, the slab has an electric field inside, from a polar cut or from charge that passes between its sides, and it wasn't relaxed. Another termination of this face needn't have one. Such a field tilts a slab's levels, and makes its energy depend on its thickness. So its figures are unreliable, and none is given as a value."], "on_the_method": {"known_error": "None applies, since it gives no value."}}, "run_times": {"this_property": ["The learned potential PET-OMat, first guess at the structure, which DFT may not use (16 atoms): 8 s on 4 vCPUs (Intel Xeon).", "The learned potential PET-OMat, screening and relaxations of candidate slabs, 3 runs (at most 128 atoms): from 59 s (1 face) to 5.2 min (13 faces) on 16 vCPUs, summing to 7.7 min.", "r²SCAN relaxation in a fixed cell, 8 runs (cell with vacuum): from 68 s (32 atoms, 16 k-points, 3 steps) to 7.0 min (48 atoms, 12 k-points, 3 steps) on 16 vCPUs, summing to 31 min.", "r²SCAN single point, 14 runs: from 25 s (32 atoms, 20 k-points, cell with vacuum) to 15 min (48 atoms, 45 k-points, cell with vacuum) on 16 vCPUs, summing to 40 min.", "r²SCAN single point, 7 runs: from 44 s (32 atoms, 6 k-points, cell with vacuum) to 94 s (16 atoms, 100 k-points) on 4 vCPUs (Intel Xeon), summing to 7.9 min.", "r²SCAN single point (96 atoms, 27 k-points, cell with vacuum): 26 min on 32 vCPUs (AMD EPYC).", "r²SCAN single point with band energies, 4 runs (48 atoms, cell with vacuum): from 2.4 min (15 k-points, bands at 14 k-points) to 5.5 min (20 k-points, bands at 16 k-points) on 16 vCPUs (AMD EPYC), summing to 16 min.", "r²SCAN single point with band energies (16 atoms, 54 k-points, bands at 1 k-point): 22 s on 4 vCPUs (Intel Xeon).", "HSE06 single point, 5 runs: from 2.9 min (16 atoms, 54 k-points) to 31 min (32 atoms, 6 k-points, cell with vacuum) on 16 vCPUs, summing to 54 min.", "Together these used 54 vCPU-hours.", "These runs were for 6 cuts of its faces together."]}}